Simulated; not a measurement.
{"formula": "Tl2BrCl", "space_group": "Fm-3m", "property": "refractive index and optical absorption", "method": {"name": "r²SCAN+rVV10 by independent particles, moved to HSE06's gap, without excitons, local fields, phonons or spin–orbit coupling", "program": "dft", "known_error": "In our tests on 54 crystals with direct gaps over 1.2 eV, it missed the refractive index measured below the gap by 3% on average, while Abbe numbers were about a quarter too high, and absorption near the edge was often only half the measured."}, "notes": ["The onsets share the error of HSE06's gap. In our tests on ten halides of Tl or Pb, HSE06 without spin–orbit coupling missed the measured gap by 0.3 eV on average, either way.", "In our tests on five halides of Tl or Pb, HSE06's gap with the coupling was 0.4 to 1.0 eV narrower than the measured one.", "The remaining notes are on the crystal's structure and ground state.", "Without spin–orbit coupling, the gap in r²SCAN+rVV10 of a halide of Tl or Pb is typically about 10% too narrow.", "With spin–orbit coupling a gap in r²SCAN+rVV10 is usually too narrow, so it needn't be nearer the real one than the gap without."], "caution": "Some of these results are doubtful; see the notes after them.", "structure": {"cell": {"a": 7.746}, "sites": [["Tl", "8c", 0.25, 0.25, 0.25], ["Br", "4a", 0, 0, 0], ["Cl", "4b", 0.5, 0.5, 0.5]], "relaxed_in": "r²SCAN+rVV10", "starting_structure": "a calculated one from the Alexandria database"}, "values": {"refractive_index_at_long_wavelengths": 2.35, "electronic_permittivity": 5.52, "refractive_index_at_589_nm": 2.5, "abbe_number": null, "onset_of_direct_absorption_at_1_per_μm_eV": 2.55, "onset_above_band_gap_eV": 0.03, "onset_of_direct_absorption_at_10_per_μm_eV": 3.76, "direct_absorption_at_589_nm_per_μm": 0, "efficiency_of_an_ideal_solar_cell_0.5_μm_thick_by_direct_absorption_percent": 11.2}, "ground_state": {"method": "r²SCAN+rVV10", "program": "dft", "energy_above_hull_meV_per_atom": 6, "magnetic_order": "none"}, "notes_on_the_results": {"notes": ["Every transition is moved up by 0.31 eV, which makes the least direct gap 2.52 eV, as in HSE06. That is also its band gap.", "The transition across r²SCAN+rVV10's least direct gap, at X, is allowed: its Kane energy 2|p|²/m is 2.98 eV, as a mean over polarisations.", "Up to 10 eV, the mean ε₂, smoothed by 0.1 eV, has a peak of 14 at 5.7 eV.", "The index rises by 0.2028 from 656 to 486 nm, for an Abbe number of 7.4, which doesn't count, since the crystal absorbs at or near those wavelengths.", "Sunlight (AM1.5G) offers 5.9 mA/cm² above the band gap of 2.52 eV, of which a film 500 nm thick on a mirror, with no reflection at its front, absorbs 5.5. With only the radiative loss of a perfect absorber with that gap, a film's efficiency would be 11.2%.", "Spin–orbit coupling, which is left out, narrows the least direct gap by 0.18 eV, and may move the onsets by as much. A solar cell's efficiency could be far from this one."]}, "run_times": {"this_property": ["HSE06 single point with band energies (4 atoms, 5×5×5 k-mesh, bands at 2 k-points): 12 s on 16 vCPUs (Intel Xeon).", "r²SCAN+rVV10 single point with independent-particle optics (4 atoms, 5×5×5 k-mesh, 42 bands, k·p interpolation between the k-points): 16 s on 4 vCPUs (Intel Xeon).", "r²SCAN+rVV10 single point with independent-particle optics (4 atoms, 5×5×5 k-mesh, 1 k-point for the optics, 9 empty bands): 9 s on 4 vCPUs (Intel Xeon).", "Together these used 4.9 vCPU-minutes."]}}